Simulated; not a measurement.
{"material": "amorphous Nb₆₆Ta₁₃Zn₈Te₁₃ oxide", "nominal_atomic_percent": {"Nb": 19.91, "O": 69.83, "Ta": 3.92, "Te": 3.92, "Zn": 2.41}, "how_its_cells_were_made": "The learned potential PET-MAD-S 1.6 cooled 6 melts of about 101 atoms (starting temperature 3300 to 3800 K) at 73 to 84 K/ps, with its pressure corrected to DFT's, to 45% of their starting temperature, and then to 300 K in a few ps. VASP, in r²SCAN+rVV10 without spin, then relaxed each glass's atoms and volume at 0 K. Springs kept the hot anions from pairing. So fast a quench leaves more disorder than a real glass has, and the composition may really crystallise or unmix.", "cell": "Number 3 of 6. One cell's values scatter about the glass's.", "atoms_in_the_cell": {"Nb": 20, "O": 70, "Ta": 4, "Te": 4, "Zn": 2}, "structure": {"method": "A learned potential's quench, last relaxed in r²SCAN+rVV10 by our DFT code.", "cubic_cell_side_angstrom": 11.378, "positions_angstrom": {"Nb": [[11.01, 3.48, 2.65], [4.29, 2.5, 10.23], [1.34, 8.59, 3.7], [6.97, 11.31, 8.84], [1.26, 1.77, 11.01], [11.27, 10.23, 0.04], [9.07, 1.1, 1.57], [4.43, 5.42, 0.88], [7.96, 7.27, 4.02], [7.27, 4.08, 2.25], [2.83, 7.03, 6.82], [9.85, 0.87, 9.36], [11.37, 3.6, 8.59], [10.2, 1.87, 5.78], [6.63, 1.31, 4.44], [8.55, 10.29, 5.57], [6.14, 8.46, 10.97], [1.98, 5.52, 10.21], [4.13, 1.36, 1.75], [1.94, 3.62, 5.5]], "O": [[9.02, 7.37, 2.38], [7.84, 4.3, 0.41], [9.64, 9.33, 6.78], [6.59, 10.7, 4.71], [6.08, 9.85, 9.66], [7.99, 1.68, 8.86], [0.95, 10.17, 2.5], [3.79, 4.4, 10.61], [3.77, 5.55, 2.56], [3.97, 10.93, 1.67], [5.72, 7.91, 4.03], [1.66, 10.38, 4.91], [4.63, 7.57, 6.71], [7.26, 7.42, 9.76], [7.28, 8.45, 5.9], [0.58, 6.11, 0.01], [5.53, 3.77, 1.59], [2.41, 5.41, 5.88], [4.14, 3.14, 8.18], [7.05, 9.19, 0.91], [11.0, 10.43, 9.65], [3.03, 6.49, 0.09], [1.38, 3.35, 7.26], [0.1, 5.4, 8.89], [9.89, 2.96, 9.75], [7.71, 0.7, 2.69], [7.16, 3.04, 3.88], [0.74, 1.67, 5.3], [5.7, 6.71, 0.55], [0.01, 8.46, 5.08], [10.44, 5.17, 2.2], [0.46, 7.46, 2.55], [1.43, 3.68, 10.11], [1.7, 11.33, 0.27], [8.45, 0.97, 5.36], [2.71, 7.74, 4.78], [9.75, 10.68, 1.37], [8.66, 9.26, 3.98], [1.63, 8.34, 7.17], [9.09, 2.99, 2.15], [10.32, 8.55, 0.37], [10.12, 0.65, 7.56], [2.88, 1.39, 9.77], [5.2, 1.38, 0.19], [7.1, 5.72, 3.03], [9.32, 6.25, 11.1], [0.5, 2.95, 1.08], [7.29, 10.69, 7.18], [3.49, 2.7, 5.49], [10.85, 1.26, 2.79], [8.55, 10.86, 9.82], [6.1, 3.26, 9.93], [10.79, 0.93, 11.33], [1.37, 8.93, 11.31], [8.22, 4.91, 9.02], [10.08, 3.14, 4.49], [4.23, 8.89, 11.17], [3.0, 2.47, 0.63], [3.0, 8.5, 2.37], [10.17, 3.21, 7.09], [10.51, 11.05, 5.1], [0.46, 1.63, 9.23], [5.82, 1.7, 6.14], [5.08, 1.48, 3.38], [8.21, 1.71, 0.02], [5.3, 0.97, 8.77], [2.69, 6.26, 8.61], [1.14, 3.86, 3.77], [2.38, 1.24, 2.96], [8.9, 6.37, 5.1]], "Ta": [[2.88, 9.55, 0.83], [0.95, 0.4, 3.69], [7.91, 3.32, 10.18], [10.6, 6.8, 1.13]], "Te": [[8.91, 6.62, 9.34], [0.18, 9.84, 6.42], [5.52, 9.04, 5.56], [4.19, 1.59, 7.17]], "Zn": [[4.04, 7.15, 3.45], [8.69, 9.23, 1.92]]}}, "density": {"method": "The volume that VASP's r²SCAN+rVV10 gave after the learned potential's quench.", "known_error": "It was 4% from the measured density (root mean square) in 45 oxide glasses and dense films.", "g_per_cm3": 4.9}, "thermal_conductivity": {"method": "Calculated by the harmonic theory of Allen and Feldman, in r²SCAN+rVV10 without spin, by our plane-wave PAW DFT code. That relaxed the cell's atoms again at its volume, to 0.003 eV/Å, and found its force constants by perturbation theory, at 500 eV and Γ. They were interpolated to 4×4×4 wavevectors, with the long-ranged forces of the Born charges. A mode's diffusivity sums its couplings to the others by the heat flux, and we gave that sum's delta function a Gaussian's standard deviation of 1.1 meV, which is four spacings of the lower half of the modes. The modes have Bose–Einstein statistics, and the structure is frozen at every temperature. Anharmonicity, the long free paths of sound waves, any electrons' heat and a film's interfaces are left out.", "known_error": "It usually reads low, and it failed its check on films. For about 55 bulk oxide glasses at room temperature, it gave a median 0.8 of the measured value, and 0.65 to 1.1 for eight in ten. About a quarter of those were measured as diffusivities, which we multiplied by our own heat capacities. For 19 oxide and nitride films the median was 0.8 too, but that range was 0.5 to 1.6, and it predicted the changes between one laboratory's films no better than assuming none. In–Zn and In–Ga–Zn oxides read 0.45 to 0.75, and no oxide of Hf or Zr could be checked. Other temperatures are nearly unchecked, and the cold values can be much lower still, as Si₃N₄'s was at 100 K.", "at_300_k_w_per_m_k": 0.694, "along_x_y_and_z_at_300_k_w_per_m_k": [0.733, 0.68, 0.669], "by_temperature_w_per_m_k": {"100 K": 0.361, "150 K": 0.491, "200 K": 0.582, "250 K": 0.647, "300 K": 0.694, "400 K": 0.754, "500 K": 0.789, "600 K": 0.81}}, "dielectric_response": {"method": "Perturbation theory in r²SCAN+rVV10 by our DFT code, on a shifted 2×2×2 mesh, with the ions' part from the harmonic modes at Γ. One soft mode can dominate that part in a cell.", "known_error": "These weren't themselves checked against measurements. In 356 oxide cells both constants were a median 2% above those of a method in VASP, whose static constant erred by about 25% against measured oxides. That one was 1.6 to 1.8 times too high for five of nine films with much La or Zr, and only 0.4 to 0.6 of the four highest measured constants, those of Nb₂O₅, SrTa₂O₆, LaLuO₃ and a bismuth borate.", "electronic_dielectric_constant": 4.43, "static_dielectric_constant": 29.9, "mean_born_charges_e": {"Nb": 6.11, "O": -2.44, "Ta": 6.53, "Te": 4.44, "Zn": 2.29}}, "run_times": ["r²SCAN+rVV10 relaxation, perturbation theory with a field and Allen–Feldman sums in our DFT code (100 atoms): 756 s on 16 vCPUs (AMD EPYC)."]}